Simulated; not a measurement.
{"title": "H₂(g) + Cl* → H* + HCl(g), at a surface Si atom on Cl-covered Si(001)-2×1", "sort": "exchange with a surface group", "process": "epitaxy on Si from the vapour, or its doping, pretreatment or contamination", "equation": "H₂(g) + Cl* → H* + HCl(g)", "surface": "Cl-covered Si(001)-2×1: rows of dimers, eight to a cell. Each dangling bond bears Cl. The site is a surface Si atom. In the equation, * marks a group on the surface.", "molecules": ["hydrogen"], "series": [{"series": "exchange with a surface group, as the reaction changes (crystal: Si; face: (001)-2×1; cover of the other sites: Cl; at a surface Si atom)", "what_changes": "the reaction", "here": "H₂(g) + Cl* → H* + HCl(g)"}, {"series": "exchange with a surface group, as the crystal changes (reaction: H₂(g) + Cl* → H* + HCl(g); face: (001)-2×1; cover of the other sites: Cl)", "what_changes": "the crystal", "here": "Si, at a surface Si atom"}, {"series": "exchange with a surface group, as the crystal changes (reaction: H₂(g) + Cl* → H* + HCl(g); face: (001)-2×1; cover of the other sites: Cl; strain: that of growth on Si; at a surface Si atom)", "what_changes": "the crystal", "here": "Si"}, {"series": "exchange with a surface group, as the face changes (reaction: H₂(g) + Cl* → H* + HCl(g); crystal: Si; cover of the other sites: Cl)", "what_changes": "the face", "here": "(001)-2×1, at a surface Si atom"}, {"series": "exchange with a surface group, as the site's atoms change (reaction: H₂(g) + Cl* → H* + HCl(g); crystal: Si; face: (001)-2×1; cover of the other sites: Cl)", "what_changes": "the site's atoms", "here": "at a surface Si atom"}, {"series": "exchange with a surface group, as the strain changes (reaction: H₂(g) + Cl* → H* + HCl(g); crystal: Si; face: (001)-2×1; cover of the other sites: Cl; at a surface Si atom)", "what_changes": "the strain", "here": "none"}, {"series": "exchange with a surface group, as a guest atom changes (reaction: H₂(g) + Cl* → H* + HCl(g); crystal: Si; face: (001)-2×1; cover of the other sites: Cl; at a surface Si atom)", "what_changes": "a guest atom", "here": "none"}], "method": {"slab": "The slab has 7 atomic layers, and was built at the bulk's r²SCAN+rVV10 lattice constants. Its lowest two layers are held, as is the underside's ending of H. The top's reconstruction and cover were chosen, and weren't tested against others. For this record DFT relaxed all but the 64 held atoms of the slab's 160 (Si₁₁₂H₃₂Cl₁₆), in a periodic cell of 15.37 by 15.37 Å at 90° (2.36 nm²) that is 25 Å high.", "dft": "Plane-wave PAW DFT in our DFT code, with a cutoff of 510 eV (around which the plane waves fade out), the single k-point (0.25, 0.25), Gaussian smearing of 0.02 eV and a dipole correction. Each gas is one molecule in a box, at the same cutoff. Structures were converged on r²SCAN+rVV10's own forces, to 0.03 eV/Å unless a doubt says otherwise, by our optimiser, in which a learned potential only chooses the next point. Each energy is then a single point with a search for lower electronic states, magnetic ones included. The values in HSE06-D3(BJ), rev-vdW-DF2, RPBE and ωB97M-V are such single points on r²SCAN+rVV10's structures, and not those methods' own minima or saddles. RPBE has no dispersion term, so can put a state that dispersion binds, as it does a large adsorbed molecule, far too high.", "search": "Paths were searched with the potential PET-MAD (PET-MAD-S 1.6, learned from r²SCAN without spin), with D3(BJ) added. From 1 choice of reacting atoms it relaxed 112 poses with the bonds half made, tried to climb from 16 of them to saddles, and drove the bonds from 10 other starts, and found 26 paths, repeats included. One of the lowest paths was then tried in DFT. Each saddle has a negative curvature in DFT, and was followed down on both sides. A lower path, or another reaction altogether, may exist. Any barrier between the gas and the path's start wasn't searched for in DFT.", "clusters": "A value “on a cluster” is the slab's in ωB97M-V, plus the named method's less ωB97M-V's on H11ClSi4, which is cut from each structure around the reacting atoms, with H on its 9 cut bonds. A gas is its own cluster. Those runs are our DFT code's, all-electron and scalar-relativistic, with the functionals in x2c-TZVPPall with added diffuse functions, and with no counterpoise correction. CCSD(T) is on restricted Hartree–Fock orbitals, with a frozen core and frozen natural orbitals, in x2c-TZVPPall, and MP2 adds the step to x2c-QZVPPall with diffuse functions, without extrapolating. Whatever the cluster leaves out, such as most of a molecule's binding by dispersion, stays the hybrid's. As a test of the cut, the change from r²SCAN+rVV10 to ωB97M-V in the barrier differs by 0.05 eV between cluster and slab, or 3% of that value.", "zero_point_terms": "They are harmonic, from the vibrations of 7 atoms at and around the reacting bonds, with all the others held. Each is for r²SCAN+rVV10's own states, and needn't suit a method whose value is between others.", "warnings": "The optimiser's points go through the program's interface for dynamics, which can warn of a trajectory's energy whenever the search jumps to an unrelated structure. A real change of electronic state at a given structure shows against its single point, and is then listed as a doubt."}, "known_errors": ["This sort of step hasn't been checked against measurements. Where 17 of our saddles' energies from the gas were set against experiments, mostly for small molecules on silicon and metals, r²SCAN+rVV10 was off by 0.38 eV on average (70% of their mean size), and too low in 16. On the same structures the error was 0.30 eV (55%) in rev-vdW-DF2, 0.28 eV (51%) in RPBE.", "In 94 random steps of this kind, a second search with two to four times the tries found a path more than 0.1 eV lower, or one with no barrier, in 6, where barriers averaged 1.0 eV. Six slower ones hadn't ended, and neither search can find a mechanism that wasn't among its routes.", "On our structures, mostly of non-metals, VASP's single points repeated 133 of r²SCAN+rVV10's barriers to 0.008 eV on average (1% of their mean size), and 159 reaction energies to 0.012 eV (1%). A finer k-mesh moved such values by under 0.01 eV on average (under 1%), and by 0.17 eV at most.", "Energies are electronic ones, extrapolated to no smearing, with no zero-point, thermal or entropy terms and no spin–orbit coupling. They hold for this slab and coverage, and the slab's size wasn't varied for this case."], "reacting_bonds": {"site_and_mechanism": "the two bonds swap partners", "bonds_to_form": ["H161–Si11", "H162–Cl159"], "bonds_to_break": ["H161–H162", "Si11–Cl159"]}, "outcome": "One saddle was found on the path.", "values": [{"quantity": "barrier", "definition": "The energy of the saddle less that of the path's start.", "eV": {"r²SCAN+rVV10": 1.99, "CCSD(T) on a cluster": 2.16, "HSE06-D3(BJ)": 1.99, "rev-vdW-DF2": 1.94, "RPBE": 2.33, "ωB97M-V": 2.08}, "agreement": "The slab's 4 methods with dispersion span 0.14 eV, or 7% of r²SCAN+rVV10's value.", "zero_point_term_to_add_eV": {"r²SCAN+rVV10": 0.05}}, {"quantity": "saddle's energy from the gas", "definition": "The energy of the saddle less that of the reactants apart. It's negative where the saddle lies below the gas's level.", "eV": {"r²SCAN+rVV10": 1.96, "CCSD(T) on a cluster": 2.12, "HSE06-D3(BJ)": 1.94, "rev-vdW-DF2": 1.9, "RPBE": 2.34, "ωB97M-V": 2.04}, "agreement": "The slab's 4 methods with dispersion agree on the sign, and span 0.14 eV, or 7% of r²SCAN+rVV10's value. RPBE, without dispersion, has the same sign as r²SCAN+rVV10.", "zero_point_term_to_add_eV": {"r²SCAN+rVV10": 0.08}}, {"quantity": "reverse barrier", "definition": "The energy of the saddle less that of the path's end.", "eV": {"r²SCAN+rVV10": 1.32, "CCSD(T) on a cluster": 1.55, "HSE06-D3(BJ)": 1.34, "rev-vdW-DF2": 1.26, "RPBE": 1.8, "ωB97M-V": 1.45}, "agreement": "The slab's 4 methods with dispersion span 0.19 eV, or 14% of r²SCAN+rVV10's value.", "zero_point_term_to_add_eV": {"r²SCAN+rVV10": -0.02}}, {"quantity": "adsorption energy", "definition": "The energy of the path's start less that of the reactants apart. It's negative where the gas binds, before it reacts. Only places near the reacting sites were searched.", "eV": {"r²SCAN+rVV10": -0.03, "CCSD(T) on a cluster": -0.04, "HSE06-D3(BJ)": -0.05, "rev-vdW-DF2": -0.04, "RPBE": 0.01, "ωB97M-V": -0.04}, "agreement": "The slab's 4 methods with dispersion agree on the sign, and span 0.02 eV.", "zero_point_term_to_add_eV": {"r²SCAN+rVV10": 0.03}}, {"quantity": "reaction energy", "definition": "The energy of the products apart less that of the reactants apart. It's negative where the step releases energy. The surface after was relaxed from this path's end, and may not be in its lowest form.", "eV": {"r²SCAN+rVV10": 0.78, "CCSD(T) on a cluster": 0.7, "HSE06-D3(BJ)": 0.75, "rev-vdW-DF2": 0.77, "RPBE": 0.49, "ωB97M-V": 0.73}, "agreement": "The slab's 4 methods with dispersion agree on the sign, and span 0.05 eV, or 6% of r²SCAN+rVV10's value. RPBE, without dispersion, has the same sign as r²SCAN+rVV10.", "zero_point_term_to_add_eV": {"r²SCAN+rVV10": 0.08}}, {"quantity": "reaction energy before anything leaves", "definition": "The energy of the path's end less that of the reactants apart.", "eV": {"r²SCAN+rVV10": 0.64, "CCSD(T) on a cluster": 0.57, "HSE06-D3(BJ)": 0.59, "rev-vdW-DF2": 0.64, "RPBE": 0.54, "ωB97M-V": 0.6}, "agreement": "The slab's 4 methods with dispersion agree on the sign, and span 0.05 eV, or 8% of r²SCAN+rVV10's value. RPBE, without dispersion, has the same sign as r²SCAN+rVV10.", "zero_point_term_to_add_eV": {"r²SCAN+rVV10": 0.1}}, {"quantity": "desorption energy of what leaves", "definition": "The energy of the products apart less that of the path's end. It includes the surface's relaxation afterwards, and no barrier to it was searched for.", "eV": {"r²SCAN+rVV10": 0.14, "CCSD(T) on a cluster": 0.13, "HSE06-D3(BJ)": 0.15, "rev-vdW-DF2": 0.13, "RPBE": -0.05, "ωB97M-V": 0.13}, "agreement": "The slab's 4 methods with dispersion agree on the sign, and span 0.02 eV, or 14% of r²SCAN+rVV10's value. RPBE, without dispersion, has the opposite sign to r²SCAN+rVV10.", "zero_point_term_to_add_eV": {"r²SCAN+rVV10": -0.02}}], "rate_constants": {"about": "log₁₀ of rates in s⁻¹ over one saddle at one site, by harmonic transition-state theory. Each takes its method's energies, and r²SCAN+rVV10's quantum vibrations of the atoms that the zero-point terms cover, with those under 50 cm⁻¹ raised to that. The spread is that of the methods with dispersion. It isn't the whole error, since tunnelling, other paths, anharmonic motion and the other atoms' entropy are left out. None is given where a barrier is too low for the theory, or from a molecule that the method binds by under 3kT. They haven't been checked against measurements, and aren't rates of growth or etching.", "tables": [{"of": "From the gas over the saddle. It's for a free site and an ideal gas at 1 Torr, and holds while adsorbed molecules mostly desorb again. None is given where they would mostly fill the site.", "rates": [{"celsius": 400, "log10_per_second": {"r²SCAN+rVV10": -10.6, "CCSD(T) on a cluster": -11.9, "HSE06-D3(BJ)": -10.5, "rev-vdW-DF2": -10.2, "RPBE": -13.5, "ωB97M-V": -11.3}, "spread_in_decades": 1.7}, {"celsius": 600, "log10_per_second": {"r²SCAN+rVV10": -7.2, "CCSD(T) on a cluster": -8.2, "HSE06-D3(BJ)": -7.1, "rev-vdW-DF2": -6.9, "RPBE": -9.4, "ωB97M-V": -7.7}, "spread_in_decades": 1.3}, {"celsius": 800, "log10_per_second": {"r²SCAN+rVV10": -5.1, "CCSD(T) on a cluster": -5.8, "HSE06-D3(BJ)": -5.0, "rev-vdW-DF2": -4.8, "RPBE": -6.9, "ωB97M-V": -5.5}, "spread_in_decades": 1.0}, {"celsius": 1000, "log10_per_second": {"r²SCAN+rVV10": -3.5, "CCSD(T) on a cluster": -4.2, "HSE06-D3(BJ)": -3.5, "rev-vdW-DF2": -3.3, "RPBE": -5.1, "ωB97M-V": -3.9}, "spread_in_decades": 0.9}]}]}, "states": {"about": "All of these are r²SCAN+rVV10's, unless a key names another method. An atom's number is its place in the cell, and a bonded neighbour is any atom within about 1.3 times the sum of the covalent radii, which at a saddle can be a mere contact. Energies count from the surface before the step, with any arriving gas far away. An imaginary wavenumber is from DFT's curvature along a direction that the optimiser's model gave, so its size is a lower limit. Stiff vibrations are the harmonic ones above 1300 cm⁻¹, of the atoms around the reacting bonds alone. Bader's charges are left out where their basins were doubtful, and on a slab with covalent bonds between like atoms, where their signs can mislead. Löwdin's are on another scale, and are too positive by the electrons that their orbitals miss, as their mean shows. A slab's gap and edges are those of the whole thin slab at its k-points, surface states and underside included, so they aren't the material's own. Those points omit Γ, so they can overstate even the slab's gap, and serve only to compare states. Where a molecule has no bound empty level, its LUMO is a state of its box. The dipole is the whole cell's, and is positive where its positive end is on top.", "in_order": [{"state": "the surface before the step", "is": "a minimum", "lengths_Å": {"Si11–Cl159": 2.06}, "bonded_neighbours_Å": {"Si11": "Cl159 2.06, Si27 2.36, Si23 2.36, Si12 2.42", "Cl159": "Si11 2.06"}, "loewdin_charges_e": {"Si11": 0.37, "Cl159": -0.2, "mean of all atoms": 0.04}, "gap_eV": {"r²SCAN+rVV10": 1.84, "HSE06-D3(BJ)": 2.3}, "band_edges_from_the_vacuum_eV": {"r²SCAN+rVV10": {"highest_filled": -6.37, "lowest_empty": -4.54}, "HSE06-D3(BJ)": {"highest_filled": -6.71, "lowest_empty": -4.41}}, "dipole_e_Å": -1.19}, {"state": "the arriving gas", "is": "a molecule of H₂", "lengths_Å": {"H161–H162": 0.74}, "stiff_vibrations_per_cm": [4431], "bonded_neighbours_Å": {"H161": "H162 0.74", "H162": "H161 0.74"}, "loewdin_charges_e": {"H161": 0.04, "H162": 0.04, "mean of all atoms": 0.04}, "homo_lumo_gap_eV": {"r²SCAN+rVV10": 10.91, "HSE06-D3(BJ)": 11.48}}, {"state": "the path's start", "is": "a minimum", "energy_eV": -0.03, "lengths_Å": {"H161–Si11": 4.73, "H162–Cl159": 3.6, "H161–H162": 0.74, "Si11–Cl159": 2.06}, "stiff_vibrations_per_cm": [4422], "bonded_neighbours_Å": {"Si11": "Cl159 2.06, Si23 2.36, Si27 2.36, Si12 2.42", "Cl159": "Si11 2.06", "H161": "H162 0.74", "H162": "H161 0.74"}, "loewdin_charges_e": {"Si11": 0.37, "Cl159": -0.19, "H161": 0.03, "H162": 0.04, "mean of all atoms": 0.04}, "gap_eV": {"r²SCAN+rVV10": 1.84, "HSE06-D3(BJ)": 2.3}, "dipole_e_Å": -1.19}, {"state": "the saddle", "is": "a saddle", "energy_eV": 1.96, "lengths_Å": {"H161–Si11": 1.7, "H162–Cl159": 1.75, "H161–H162": 0.89, "Si11–Cl159": 2.64}, "angles_deg": {"H162–H161–Si11": 84, "Cl159–Si11–H161": 70, "H161–H162–Cl159": 161, "Si11–Cl159–H162": 44}, "imaginary_wavenumber_per_cm": 650, "stiff_vibrations_per_cm": [1415, 2380], "bonded_neighbours_Å": {"Si11": "H161 1.70, H162 1.84, Si23 2.33, Si27 2.33, Si12 2.41, Cl159 2.64", "Cl159": "Si11 2.64", "H161": "H162 0.89, Si11 1.70", "H162": "H161 0.89, Si11 1.84"}, "loewdin_charges_e": {"Si11": 0.36, "Cl159": -0.42, "H161": 0.04, "H162": 0.21, "mean of all atoms": 0.04}, "gap_eV": {"r²SCAN+rVV10": 1.8, "HSE06-D3(BJ)": 2.27}, "dipole_e_Å": -1.13}, {"state": "the path's end", "is": "a minimum", "energy_eV": 0.64, "lengths_Å": {"H161–Si11": 1.49, "H162–Cl159": 1.28, "H161–H162": 3.08, "Si11–Cl159": 5.0}, "stiff_vibrations_per_cm": [2181, 2904], "bonded_neighbours_Å": {"Si11": "H161 1.49, Si23 2.36, Si27 2.36, Si12 2.41", "Cl159": "H162 1.28", "H161": "Si11 1.49", "H162": "Cl159 1.28"}, "loewdin_charges_e": {"Si11": 0.15, "Cl159": -0.19, "H161": -0.02, "H162": 0.26, "mean of all atoms": 0.04}, "gap_eV": {"r²SCAN+rVV10": 1.84, "HSE06-D3(BJ)": 2.31}, "dipole_e_Å": -1.31}, {"state": "the surface after the step", "is": "a minimum", "lengths_Å": {"H161–Si11": 1.49}, "stiff_vibrations_per_cm": [2189], "bonded_neighbours_Å": {"Si11": "H161 1.49, Si23 2.36, Si27 2.36, Si12 2.41", "H161": "Si11 1.49"}, "loewdin_charges_e": {"Si11": 0.16, "H161": -0.01, "mean of all atoms": 0.04}, "gap_eV": {"r²SCAN+rVV10": 1.84, "HSE06-D3(BJ)": 2.31}, "band_edges_from_the_vacuum_eV": {"r²SCAN+rVV10": {"highest_filled": -6.34, "lowest_empty": -4.5}, "HSE06-D3(BJ)": {"highest_filled": -6.67, "lowest_empty": -4.36}}, "dipole_e_Å": -1.14}, {"state": "the leaving gas", "is": "a molecule of HCl", "lengths_Å": {"H162–Cl159": 1.28}, "stiff_vibrations_per_cm": [2974], "bonded_neighbours_Å": {"Cl159": "H162 1.28", "H162": "Cl159 1.28"}, "loewdin_charges_e": {"Cl159": -0.19, "H162": 0.28, "mean of all atoms": 0.05}, "homo_lumo_gap_eV": {"r²SCAN+rVV10": 7.77, "HSE06-D3(BJ)": 8.29}}]}, "structures": {"about": "Positions in Å of the reacting groups and the atoms that hold them, with the vacuum along +z. The slab is periodic in its plane, so two bonded atoms may be printed a cell apart. The minima and saddles are r²SCAN+rVV10's.", "the path's start": "Si11 8.40 7.69 14.98; Si12 10.82 7.69 14.98; Si23 7.78 5.77 13.77; Si27 7.78 9.61 13.77; Cl159 7.70 7.69 16.91; H161 9.79 5.99 19.16; H162 9.20 5.67 19.49", "the saddle": "Si11 8.44 7.69 14.83; Si12 10.85 7.69 14.93; Si23 7.79 5.73 13.73; Si27 7.79 9.64 13.73; Cl159 6.02 7.69 15.88; H161 8.55 7.69 16.53; H162 7.66 7.69 16.50", "the path's end": "Si11 8.39 7.69 15.01; Si12 10.80 7.69 14.99; Si23 7.79 5.78 13.77; Si27 7.78 9.59 13.77; Cl159 6.22 9.08 19.30; H161 7.87 7.69 16.41; H162 6.45 9.74 18.22"}, "run_times": ["relaxations with the learned potential PET-MAD and D3(BJ) (160 atoms): 26 s on 8 vCPUs (AMD EPYC).", "search for the step's paths with the learned potential PET-MAD and D3(BJ) (162 atoms): 1,101 s on 16 vCPUs (AMD EPYC).", "r²SCAN+rVV10 relaxation in our DFT code, with the learned potential PET-MAD choosing the steps, 3 runs (160 to 162 atoms): 47 to 64 s each on 16 vCPUs (AMD EPYC).", "r²SCAN+rVV10 single point in our DFT code, with a search for lower electronic states, 6 runs (160 to 162 atoms): 119 to 328 s each on 16 vCPUs (AMD EPYC, Intel Xeon).", "r²SCAN+rVV10 relaxation of a molecule in our DFT code, with the learned potential PET-MAD choosing the steps, 2 runs (2 atoms): 15 to 20 s each on 8 vCPUs (AMD EPYC).", "r²SCAN+rVV10 single point of a molecule in our DFT code, with a search for lower electronic states, 2 runs (2 atoms): 18 to 20 s each on 8 vCPUs (AMD EPYC).", "r²SCAN+rVV10 search for saddles and their ends in our DFT code, with the learned potential PET-MAD choosing the steps (162 atoms): 549 s on 16 vCPUs (AMD EPYC).", "rev-vdW-DF2 single point of a molecule in our DFT code, with a search for lower electronic states, 2 runs (2 atoms): 9 to 17 s each on 8 vCPUs (AMD EPYC).", "RPBE single point of a molecule in our DFT code, with a search for lower electronic states, 2 runs (2 atoms): 6 to 9 s each on 8 vCPUs (AMD EPYC).", "HSE06-D3(BJ) single point of a molecule in our DFT code, with a search for lower electronic states, 2 runs (2 atoms): 9 to 16 s each on 8 vCPUs (AMD EPYC).", "ωB97M-V single point of a molecule in our DFT code, with a search for lower electronic states, 2 runs (2 atoms): 22 to 38 s each on 8 vCPUs (AMD EPYC).", "rev-vdW-DF2 single point in our DFT code, with a search for lower electronic states (160 atoms): 69 s on 16 vCPUs (AMD EPYC).", "RPBE single point in our DFT code, with a search for lower electronic states (160 atoms): 47 s on 16 vCPUs (AMD EPYC).", "HSE06-D3(BJ) single point in our DFT code, with a search for lower electronic states (160 atoms): 26 s on one H200.", "ωB97M-V single point in our DFT code, with a search for lower electronic states (160 atoms): 61 s on one H200.", "rev-vdW-DF2 single points on 4 structures in our DFT code, with a search for lower electronic states (162 atoms): 452 s on 16 vCPUs (AMD EPYC).", "RPBE single points on 4 structures in our DFT code, with a search for lower electronic states (162 atoms): 419 s on 16 vCPUs (AMD EPYC).", "HSE06-D3(BJ) single points on 4 structures in our DFT code, with a search for lower electronic states (162 atoms): 80 s on one H200.", "ωB97M-V single points on 4 structures in our DFT code, with a search for lower electronic states (162 atoms): 286 s on one H200.", "r²SCAN+rVV10 force constants by finite differences in our DFT code, 5 runs (160 to 162 atoms): 320 to 709 s each on 16 vCPUs (AMD EPYC).", "r²SCAN+rVV10 force constants by finite differences in our DFT code, 2 runs (2 atoms): 22 to 31 s each on 8 vCPUs (AMD EPYC).", "single points of a molecule or a capped cluster in HSE06-D3(BJ), ωB97M-V, r²SCAN+rVV10, in a triple-zeta basis, in our DFT code, 7 runs (2 to 16 atoms): 5 to 15 s each on 8 vCPUs (AMD EPYC).", "CCSD(T) of a molecule or a capped cluster in a triple-zeta basis, with MP2 in a quadruple-zeta one, in our DFT code, 7 runs (2 to 16 atoms): 5 to 105 s each on 8 vCPUs (AMD EPYC)."]}